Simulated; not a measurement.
{"formula": "V3CrMn4", "space_group": "P4/mmm", "property": "Bader charges", "method": {"name": "r²SCAN, with Bader's analysis of the density", "program": "our DFT code", "known_error": "In our tests on over 100 crystals, our DFT code's and VASP's mean charges of an element differed by 0.01 e in the median, and by about 0.3 e at most, in perchlorates, where our DFT code's match a calculation with all the electrons."}, "notes": ["Sites are numbered by element in the order of the structure's list, and are given only where an element's atoms differ by 0.05 e or more.", "A Bader charge is not an oxidation state: in a salt it's usually smaller, and in an alloy it also counts how the atoms share the space.", "Our own script averages the atoms' charges, and gives any maximum of the density on a bond between two like atoms of a non-metal or metalloid to those atoms.", "Electrons between the atoms, as in an electride, count as an atom's unless the density has a maximum there.", "The remaining notes are on the crystal's structure and ground state.", "r²SCAN can give a metal moments that are too large, or that the real one lacks, and can choose the wrong order.", "r²SCAN's large moments on V or Mn made several metals' volumes over 5% too large in our tests."], "structure": {"cell": {"a": 3.001, "c": 12.053}, "sites": [["V", "1a", 0, 0, 0], ["V", "2g", 0, 0, 0.2496], ["Cr", "1b", 0, 0, 0.5], ["Mn", "2h", 0.5, 0.5, 0.1239], ["Mn", "2h", 0.5, 0.5, 0.3713]], "relaxed_in": "r²SCAN", "starting_structure": "a calculated one from the Alexandria database"}, "values": {"mean_charges_e": {"V": 0.56, "Cr": 0.19, "Mn": -0.47}, "charges_of_unlike_sites_e": {"Mn1": -0.55, "Mn2": -0.39}, "mean_basin_volumes_Å3": {"V": 11.9, "Cr": 13.4, "Mn": 14.9}}, "ground_state": {"method": "r²SCAN", "program": "our DFT code", "energy_above_hull_meV_per_atom": 0, "magnetic_order": "ferrimagnetic"}, "run_times": {"this_property": ["Our DFT code, r²SCAN single point with Bader charges (8 atoms, 768 k-points, spin-polarised): 73 s on 4 vCPUs (AMD EPYC)."]}}